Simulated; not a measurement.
{"formula": "Sr2HoSbO6", "space_group": "P2_1/c", "property": "elastic stiffness", "method": {"name": "r²SCAN, from the stresses under strains of about 1% with the atoms relaxed, at 0 K", "program": "our DFT code", "known_error": "In our tests of r²SCAN on semiconductors and insulators without moments, the bulk modulus was typically 6% from the measured one (167 crystals), and the shear modulus 4%, mostly too high (57)."}, "notes": ["The constants are the independent ones, in Voigt's notation, with x along a and y in the plane of a and b.", "The first three moduli are a polycrystal's, as Hill's means of Reuss's and Voigt's bounds, and they give the sound speeds and the Debye temperature. The hydrostatic bulk modulus is a single crystal's, in the limit of zero pressure. The minimum conductivity is Cahill's estimate of what vibrations alone would carry in the same solid fully disordered, at high temperature, and isn't the crystal's.", "An elastically stable crystal can still have unstable vibrations.", "With 4f held in the core, any softening from those electrons' order or their response to a strain is left out. In our tests on 19 such crystals of trivalent lanthanides, eight of them elements, the bulk modulus was typically 4% from the measured one.", "The values leave out spin–orbit coupling.", "The remaining notes are on the crystal's structure and ground state.", "Ho is calculated as trivalent, with its 4f electrons held in the core, so their moment and levels are left out. Its PAW file is pslibrary's, regenerated with an added f projector that was set by agreement with VASP.", "The gap in r²SCAN is usually too narrow, but the 4f levels that are left out, above all Pr's and Tb's, can really lie inside a wide gap, and make the real one narrower still.", "The ground state's values with spin–orbit coupling are our DFT code's without it, plus the changes that VASP finds in r²SCAN, since our DFT code can't add it with our PAW files that hold 4f electrons in the core."], "caution": "The crystal's structure or ground state is in some doubt; see the notes after the results.", "structure": {"cell": {"a": 5.804, "b": 5.847, "c": 10.051, "beta": 125.07}, "sites": [["Sr", "4e", 0.2578, 0.0315, 0.7505], ["Ho", "2a", 0, 0, 0], ["Sb", "2d", 0.5, 0, 0.5], ["O", "4e", 0.1905, 0.0187, 0.2642], ["O", "4e", 0.2675, 0.7023, 0.038], ["O", "4e", 0.3406, 0.228, 0.04]], "relaxed_in": "r²SCAN", "starting_structure": "a calculated one from the Materials Project"}, "values": {"bulk_modulus_GPa": 149, "shear_modulus_GPa": 80.7, "young_modulus_GPa": 205, "poisson_ratio": 0.27, "elastically_stable": true, "elastic_constants_GPa": {"C11": 246, "C12": 115, "C13": 91.1, "C22": 246, "C23": 80.0, "C33": 276, "C44": 81.2, "C55": 73.8, "C66": 93.0, "C15": -0.9, "C25": 4.9, "C35": -5.9, "C46": 5.4}, "density_g_per_cm3": 6.64, "hydrostatic_bulk_modulus_GPa": 149, "bulk_modulus_bounds_GPa": [149, 149], "shear_modulus_bounds_GPa": [79.7, 81.6], "universal_anisotropy_index": 0.12, "bulk_over_shear_modulus": 1.85, "young_moduli_along_x_y_z_GPa": [180, 185, 234], "linear_compressibilities_along_x_y_z_per_TPa": [2.14, 2.33, 2.24], "longitudinal_sound_speed_km_per_s": 6.22, "transverse_sound_speed_km_per_s": 3.49, "mean_sound_speed_km_per_s": 3.88, "debye_temperature_K": 480, "minimum_lattice_thermal_conductivity_W_per_m_K": 1.3}, "measured": ["Measured on Sr2HoSbO6 (tetragonal): density 6.69 g/cm³."], "ground_state": {"method": "r²SCAN", "program": "our DFT code", "energy_above_hull_meV_per_atom": 0, "magnetic_order_without_4f_moments": "none"}, "notes_on_the_results": {"notes": ["The remaining notes are on the crystal's structure and ground state.", "Learned potentials relaxed some other structures of this formula and put them higher, and DFT didn't calculate them, so one may still be lower."]}, "run_times": {"this_property": ["Our DFT code, r²SCAN relaxation in a fixed cell for the elastic constants, 9 runs (20 atoms, 72 k-points): from 12 s (1 step) to 35 s (5 steps) on 16 vCPUs (AMD EPYC), summing to 3.3 min."]}}